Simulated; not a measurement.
{"formula": "C12H10MnN2O6", "space_group": "C2/c", "property": "band gap and magnetic moments under pressure", "method": {"name": "r²SCAN+rVV10, from cells of slightly less and more volume with the shape and atoms relaxed, at 0 K", "program": "dft", "known_error": "In our tests of r²SCAN on nine mostly stiff crystals without moments, the gap's dE/d ln V was on average 1.0 eV from the measured one and its dE/dP 7 meV per GPa, though a soft crystal's error per GPa can be many times that, and those tests say nothing of a magnet's slopes."}, "notes": ["Its molecules, chains or layers are only weakly bound to one another, so the modulus, and any slope per GPa, is rough.", "The remaining notes are on the crystal's structure and ground state.", "Without a U, the gap in r²SCAN+rVV10 of a compound with moments on an open d shell can be several times too narrow.", "r²SCAN+rVV10 can choose the wrong magnetic order, or give one to a crystal that really has none."], "values": {"gap_slope_with_pressure_meV_per_GPa": -78.5, "gap_slope_with_log_volume_eV": 1.59, "least_direct_gap_slope_with_log_volume_eV": 1.59, "log_moment_slope_with_log_volume": 0.01, "hydrostatic_bulk_modulus_GPa": 20.3}, "structure": {"cell": {"a": 11.337, "b": 7.966, "c": 12.618, "beta": 98.48}, "sites": [["N", "8f", 0.0718, 0.0755, 0.3421], ["H", "8f", 0.1211, 0.3045, 0.0292], ["H", "8f", 0.1601, 0.2188, 0.4637], ["H", "8f", 0.1933, 0.4396, 0.2033], ["H", "8f", 0.2127, 0.028, 0.0865], ["H", "8f", 0.2553, 0.2737, 0.2619], ["Mn", "4e", 0, 0.2964, 0.25], ["C", "8f", 0.0282, 0.3751, 0.6451], ["C", "8f", 0.0292, 0.0756, 0.8066], ["C", "8f", 0.0406, 0.2146, 0.8757], ["C", "8f", 0.1098, 0.1975, 0.9759], ["C", "8f", 0.1327, 0.0919, 0.4403], ["C", "8f", 0.1585, 0.0433, 0.0088], ["O", "8f", 0.0293, 0.4887, 0.3686], ["O", "8f", 0.1392, 0.3621, 0.6712], ["O", "8f", 0.1843, 0.319, 0.2174]], "relaxed_in": "r²SCAN+rVV10", "starting_structure": "a measured one from the Crystallography Open Database"}, "ground_state": {"method": "r²SCAN+rVV10", "program": "dft", "energy_above_hull_meV_per_atom": 186, "band_gap_eV": 1.45, "magnetic_order": "antiferromagnetic"}, "notes_on_the_results": {"notes": ["With 2% less and more volume (steps of 0.02 in ln V), and the shape and atoms relaxed, in the same magnetic order, the pressure changes by +0.44 and −0.37 GPa, which is a bulk modulus of 20.3 GPa. Each 1% of volume changes a by 0.37%, b by 0.08% and c by 0.59%, and the angles too.", "The r²SCAN+rVV10 gap changes by −33 meV when squeezed and by +31 meV when stretched, so dE/d ln V is 1.59 eV and dE/dP is −78.5 meV per GPa.", "The gap stays direct, so the least direct gap has nearly the same slope.", "The integral of the spin density's size, which is 0.16 μB per atom, changes by −0.01% when squeezed and by +0.01% when stretched, so d ln m/d ln V is 0.01.", "The remaining notes are on the crystal's structure and ground state.", "Its volume ends 5% smaller than in the measured structure from which it began. The calculation leaves out thermal and zero-point expansion."]}, "run_times": {"this_property": ["r²SCAN+rVV10 relaxation in a fixed cell, 9 runs (124 atoms, 48 k-points, spin-polarised): from 3.0 min (2 steps) to 9.1 min (7 steps) on 16 vCPUs (AMD EPYC), summing to 58 min.", "r²SCAN+rVV10 single point with band energies, 3 runs (124 atoms, 48 k-points, bands at 34 k-points, spin-polarised): 2.0 to 2.1 min each on 16 vCPUs (AMD EPYC), summing to 6.2 min.", "Together these used 17 vCPU-hours."]}}